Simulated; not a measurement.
{"formula": "RbP", "space_group": "Pnma", "property": "Bader charges", "method": {"name": "r²SCAN+rVV10, with Bader's analysis of the density", "program": "our DFT code", "known_error": "In our tests on over 100 crystals, our DFT code's and VASP's mean charges of an element differed by 0.01 e in the median, and by about 0.3 e at most, in perchlorates, where our DFT code's match a calculation with all the electrons."}, "notes": ["A Bader charge is not an oxidation state: in a salt it's usually smaller, and in an alloy it also counts how the atoms share the space.", "Our own script averages the atoms' charges, and gives any maximum of the density on a bond between two like atoms of a non-metal or metalloid to those atoms.", "Electrons between the atoms, as in an electride, count as an atom's unless the density has a maximum there."], "structure": {"cell": {"a": 19.354, "b": 3.845, "c": 6.39}, "sites": [["Rb", "4c", 0.0351, 0.25, 0.2354], ["Rb", "4c", 0.2855, 0.25, 0.9177], ["P", "4c", 0.1118, 0.25, 0.7392], ["P", "4c", 0.3617, 0.25, 0.4176]], "relaxed_in": "r²SCAN+rVV10", "starting_structure": "a calculated one from the Open Quantum Materials Database"}, "values": {"mean_charges_e": {"Rb": 0.72, "P": -0.72}, "mean_basin_volumes_Å3": {"Rb": 28.6, "P": 30.8}}, "ground_state": {"method": "r²SCAN+rVV10", "program": "our DFT code", "energy_above_hull_meV_per_atom": 89, "magnetic_order": "none"}, "notes_on_the_results": {"notes": ["The remaining notes are on the crystal's structure and ground state.", "The crystal's relaxation began in space group P2_12_12_1 with 16 atoms in the primitive cell, and ended within 0.03 Å of the higher symmetry of space group Pnma.", "Another structure of this formula, one built by analogy with a form of RbSb, in space group P2_1/c, lies 86 meV per atom below the crystal."]}, "run_times": {"this_property": ["Our DFT code, r²SCAN+rVV10 single point with Bader charges (16 atoms, 200 k-points): 22 s on 16 vCPUs (Intel Xeon)."]}}